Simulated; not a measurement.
{"formula": "La6SnO12", "space_group": "P-1", "property": "band gap", "method": {"name": "HSE06, without phonons or spin–orbit coupling", "program": "dft", "known_error": "We have no test on such magnets, and in our tests on 44 magnetic insulators of 3d metals HSE06 missed the measured gap by 0.7 eV on average."}, "notes": ["Whether the gap is direct is judged in the zone of the magnetic cell, which is twice as large as the crystal's primitive cell and folds its bands.", "HSE06 with spin–orbit coupling isn't set up here for magnets.", "Spin–orbit coupling, which is left out, may change this gap.", "The remaining notes are on the crystal's structure and ground state.", "Without a U, r²SCAN can turn an insulating oxide or halide with moments into a metal.", "r²SCAN can give a metal moments that are too large, or that the real one lacks, and can choose the wrong order."], "caution": "The crystal's structure or ground state is in some doubt; see the notes after the results.", "values": {"band_gap_eV": 0.22, "gap_type": "indirect, but nearly direct", "least_direct_gap_eV": 0.24, "band_gap_with_spin_orbit_eV": null, "sizes_of_the_largest_moments_within_atomic_spheres_μB": {"O": 0.47}}, "structure": {"cell": {"a": 6.768, "b": 6.866, "c": 6.971, "alpha": 98.91, "beta": 101.46, "gamma": 96.77}, "sites": [["La", "2i", 0.1483, 0.6084, 0.2817], ["La", "2i", 0.2963, 0.1352, 0.5986], ["La", "2i", 0.3901, 0.7045, 0.8585], ["Sn", "1a", 0, 0, 0], ["O", "2i", 0.0449, 0.7013, 0.9376], ["O", "2i", 0.0606, 0.9586, 0.2959], ["O", "2i", 0.154, 0.4407, 0.5753], ["O", "2i", 0.2965, 0.0647, 0.9554], ["O", "2i", 0.4119, 0.8224, 0.5612], ["O", "2i", 0.4566, 0.5986, 0.1808]], "relaxed_in": "r²SCAN", "starting_structure": "a calculated one from the Alexandria database"}, "ground_state": {"method": "r²SCAN", "program": "dft", "energy_above_hull_meV_per_atom": 102, "band_gap_eV": 0.0, "band_gap_with_spin_orbit_eV": 0.0, "magnetic_order": "antiferromagnetic"}, "notes_on_the_results": {"notes": ["The remaining notes are on the crystal's structure and ground state.", "The crystal's relaxation began in space group R-3 with 19 atoms in the primitive cell, and didn't keep that symmetry.", "Against the structure on which the magnetic orders were first compared, the lowest one's relaxation strains the crystal by up to 3.3% and shifts atoms by up to 0.17 Å.", "The ground state's Fermi level lies about 0.2 eV below a gap of about 0.6 eV, with 2 holes between them for every 38 atoms."]}, "run_times": {"this_property": ["HSE06 single point with band energies, 3 runs (38 atoms, 18 k-points, spin-polarised): from 1.9 min (bands at 14 k-points) to 2.2 min (bands at 15 k-points) on 32 vCPUs (AMD EPYC), summing to 6.2 min."]}}